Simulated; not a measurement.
{"formula": "Ta3Pt", "space_group": "Pm-3n", "property": "plasma frequency and Fermi velocity", "method": {"name": "r²SCAN", "program": "The DFT code and BoltzTraP2 26.3.1", "known_error": "In our tests on 28 metals, its plasma frequencies missed the measured ones by 13% in the median and were mostly too high, most of all in the magnets Fe and FeSn, at 1.7 and 2.6 times the measured."}, "notes": ["BoltzTraP2 interpolated the bands from 385 irreducible k-points. The sums over the Fermi surface are at 300 K, without spin–orbit coupling. The plasma frequency is Drude's, unscreened. All electrons are taken to have one mean free path λ, which isn't calculated. Correlations that make electrons heavier are left out."], "values": {"plasma_frequency_eV": 3.15, "rms_fermi_velocity_1e5_m_per_s": 2.41, "resistivity_times_mean_free_path_1e-16_ohm_m2": 13.5}, "structure": {"cell": {"a": 5.164}, "sites": [["Ta", "6c", 0.25, 0, 0.5], ["Pt", "2a", 0, 0, 0]], "relaxed_in": "r²SCAN", "starting_structure": "a calculated one from the Alexandria database"}, "ground_state": {"method": "r²SCAN", "program": "dft", "energy_above_hull_meV_per_atom": 0, "magnetic_order": "none"}, "run_times": {"this_property": ["r²SCAN single point with band energies, 3 runs (8 atoms, 500 k-points): from 8 s (bands at 35 k-points) to 14 s (bands at 168 k-points) on 4 vCPUs (AMD EPYC), summing to 30 s.", "r²SCAN single point with band energies, 4 runs (8 atoms, 500 k-points): from 8 s to 11 s (both of those: bands at 320 k-points) on 16 vCPUs (AMD EPYC), summing to 36 s.", "BoltzTraP2, band interpolation and Boltzmann transport, 4 runs (8 atoms, 6 bands): from 4 s (35 irreducible k-points) to 6 s (385 irreducible k-points) on 4 vCPUs (AMD EPYC), summing to 19 s.", "Together these used 13 vCPU-minutes."]}}